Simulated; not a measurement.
{"formula": "CeIr3Si2", "space_group": "P6/mmm", "property": "magnetic ground state among collinear orders", "method": {"name": "r²SCAN", "program": "dft", "known_error": "On compounds of Ce, Yb and the actinides in our tests, it told rightly whether a magnet has a net moment or is an antiferromagnet in 29 of 41, and gave moments to 30 of 43 that have no magnetic order. Its competing phases and elements may have used any of our builds. Put on one zero, their energies agreed within 0.13 meV per atom in nine of ten, but about one magnetic run in fifty ended in another state."}, "notes": ["The moments are spins alone, and a site's is that within a sphere whose radius is about 0.4 of its atom's shortest bond.", "The values with spin–orbit coupling rest on a further run, with no atom moved and the spins started along c. All the others leave it out. A small change in Ce's spin doesn't show that the coupling matters little.", "A real form can lie above another if it is made at high pressure or temperature. DFT can also misrank two forms, as r²SCAN puts rutile above anatase, and hcp Co above bcc.", "r²SCAN leaves the 4f electron of trivalent Ce at the Fermi level, which can make an insulator a metal. A partly filled 4f shell has several states in r²SCAN, and a calculation can end in one that is up to 0.1 eV per atom above the lowest.", "r²SCAN can give a metal moments that are too large, or that the real one lacks, and can choose the wrong order.", "The moment on Ce is the spin alone, without the orbital moment, which opposes the spin and is usually larger."], "caution": "Some of these results are doubtful; see the notes after them.", "values": {"magnetic_order": "antiferromagnetic", "kind_of_order_is_decided_in_this_method": true, "net_moment_μB_per_formula_unit": 0.0, "site_moments_μB": {"Ce": [0.87, -0.87]}, "with_spin_orbit": {"sizes_of_spin_moments_μB": {"Ce": 0.83}}, "without_it_on_the_same_k_points": {"sizes_of_spin_moments_μB": {"Ce": 0.87}}, "list_of_orders": [{"order": "the ground state's order (spins opposed in half of the Ce–Ce pairs at 3.66 Å and 2/3 at 5.59 Å)", "energy_meV_per_magnetic_atom": -17.0}, {"order": "parallel spins", "energy_meV_per_magnetic_atom": 0}, {"order": "spins opposed in all of the Ce–Ce pairs at 3.66 Å and none at 5.59 Å", "energy_meV_per_magnetic_atom": 3.3}, {"order": "spins opposed in half of the Ce–Ce pairs at 3.66 Å and none at 5.59 Å", "energy_meV_per_magnetic_atom": 3.4}]}, "structure": {"cell": {"a": 5.596, "c": 3.664}, "sites": [["Ce", "1a", 0, 0, 0], ["Ir", "3g", 0.5, 0, 0.5], ["Si", "2c", "1/3", "2/3", 0]], "relaxed_in": "r²SCAN", "starting_structure": "a calculated one from the Materials Project"}, "ground_state": {"method": "r²SCAN", "program": "dft", "energy_above_hull_meV_per_atom": 63}, "notes_on_the_results": {"notes": ["By their coarse meshes of k-points, the list's energies can be several meV off.", "Another structure of this formula, a measured one (COD 1008679) in space group Imma, lies 35 meV per atom below the crystal.", "Spins are opposed in half of the Ce–Ce pairs at 3.66 Å. The spins form (111) layers 2.2 Å apart, two up and two down.", "This is the lowest state found from seven collinear starts. The list's distances and energies, per Ce, are from rougher runs with fewer k-points, on the structure relaxed from parallel spins. With the two compared states relaxed and with the full k-points, this state lies 22 meV per Ce below parallel spins. The list leaves out further states, from +3.9 up."]}}